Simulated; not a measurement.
{"formula": "Ag3Al", "space_group": "R3", "property": "Bader charges", "method": {"name": "r²SCAN, with Bader's analysis of the density", "program": "our DFT code", "known_error": "In our tests on over 100 crystals, our DFT code's and VASP's mean charges of an element differed by 0.01 e in the median, and by about 0.3 e at most, in perchlorates, where our DFT code's match a calculation with all the electrons."}, "notes": ["Sites are numbered by element in the order of the structure's list, and are given only where an element's atoms differ by 0.05 e or more.", "A Bader charge is not an oxidation state: in a salt it's usually smaller, and in an alloy it also counts how the atoms share the space.", "Our own script averages the atoms' charges, and gives any maximum of the density on a bond between two like atoms of a non-metal or metalloid to those atoms.", "Electrons between the atoms, as in an electride, count as an atom's unless the density has a maximum there."], "structure": {"cell": {"a": 9.855, "c": 11.961}, "sites": [["Ag", "9b", 0.008, 0.8345, 0], ["Ag", "9b", 0.0539, 0.1922, 0.6162], ["Ag", "9b", 0.0938, 0.3468, 0.8328], ["Ag", "9b", 0.1266, 0.7481, 0.439], ["Ag", "9b", 0.1904, 0.0601, 0.3846], ["Al", "3a", 0, 0, 0.1847], ["Al", "3a", 0, 0, 0.8157], ["Al", "9b", 0.0323, 0.5783, 0.8963]], "relaxed_in": "r²SCAN", "starting_structure": "a calculated one from the Materials Project"}, "values": {"mean_charges_e": {"Ag": -0.35, "Al": 1.05}, "charges_of_unlike_sites_e": {"Ag1": -0.29, "Ag2": -0.2, "Ag3": -0.24, "Ag4": -0.78, "Ag5": -0.24, "Al1": 0.6, "Al2": 1.31, "Al3": 1.12}, "mean_basin_volumes_Å3": {"Ag": 18.7, "Al": 10.9}}, "ground_state": {"method": "r²SCAN", "program": "our DFT code", "energy_above_hull_meV_per_atom": 0, "magnetic_order": "none"}, "run_times": {"this_property": ["Our DFT code, r²SCAN single point with Bader charges (20 atoms, 250 k-points): 20 s on 16 vCPUs (AMD EPYC)."]}}